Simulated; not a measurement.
{"material": "amorphous Si₈Te₅₂S₄₀", "nominal_atomic_percent": {"S": 40.0, "Si": 8.0, "Te": 52.0}, "how_its_cells_were_made": "A learned potential (a NEP) cooled 6 melts of about 100 atoms (starting temperature 1200 K) at 0.7 K/ps, under 0.3 GPa, and another, PET-MAD, annealed them. VASP, in r²SCAN+rVV10 without spin, then relaxed each glass's atoms and volume at 0 K. The melts were cooled under a load, which was chosen to bring six trial glasses near their measured densities. So fast a quench leaves more disorder than a real glass has, and the composition may really crystallise or unmix.", "cell": "Number 4 of 6. One cell's values scatter about the glass's.", "atoms_in_the_cell": {"S": 40, "Si": 8, "Te": 52}, "structure": {"method": "A learned potential's quench, last relaxed in r²SCAN+rVV10 by our DFT code.", "cubic_cell_side_angstrom": 14.655, "positions_angstrom": {"S": [[8.89, 10.96, 9.02], [3.33, 11.77, 8.53], [12.21, 14.37, 4.22], [7.5, 6.61, 7.07], [6.42, 12.72, 6.85], [1.52, 2.99, 7.96], [9.22, 4.32, 10.71], [2.83, 7.83, 1.87], [11.9, 11.57, 11.33], [11.23, 5.14, 7.68], [4.75, 8.35, 1.55], [9.45, 8.25, 14.2], [5.24, 4.96, 11.2], [6.11, 11.97, 10.37], [4.98, 7.09, 5.04], [2.72, 11.94, 5.29], [6.08, 1.11, 10.89], [6.51, 3.79, 5.11], [8.01, 7.3, 3.04], [5.32, 1.05, 7.38], [8.68, 11.31, 12.64], [11.3, 9.57, 11.31], [2.49, 11.9, 12.65], [4.65, 4.56, 7.6], [10.01, 12.1, 5.95], [7.45, 10.41, 1.18], [8.42, 14.35, 8.89], [3.23, 3.47, 13.95], [0.34, 5.37, 12.51], [13.93, 13.07, 0.78], [4.44, 10.95, 4.56], [7.27, 8.59, 11.02], [5.45, 9.38, 7.7], [7.76, 2.97, 8.29], [6.22, 8.95, 12.81], [7.37, 9.75, 5.12], [10.18, 2.55, 10.83], [0.23, 3.52, 2.14], [5.42, 5.17, 1.89], [2.38, 10.14, 9.31]], "Si": [[7.74, 10.66, 10.82], [5.86, 5.54, 6.16], [6.85, 1.14, 8.92], [5.83, 10.82, 6.18], [6.41, 8.2, 6.21], [6.02, 3.01, 7.07], [7.4, 12.47, 8.75], [7.94, 9.71, 13.89]], "Te": [[1.89, 13.68, 8.11], [14.01, 6.52, 1.05], [2.89, 1.91, 5.0], [13.19, 8.89, 0.01], [1.24, 4.28, 10.14], [2.38, 8.36, 12.52], [11.1, 5.03, 1.67], [6.77, 1.19, 2.82], [10.32, 1.96, 0.78], [10.03, 13.37, 4.02], [10.82, 7.35, 8.79], [12.42, 10.42, 4.54], [0.19, 9.63, 3.33], [0.01, 4.11, 6.46], [3.27, 13.93, 14.12], [7.92, 2.88, 14.24], [13.39, 10.66, 7.83], [11.84, 1.02, 6.39], [4.36, 14.65, 3.73], [12.07, 2.51, 9.19], [6.02, 13.79, 13.8], [2.28, 14.61, 10.67], [7.75, 5.01, 1.84], [2.0, 6.38, 14.54], [11.75, 13.41, 8.01], [13.22, 8.26, 11.9], [5.18, 4.95, 13.72], [0.24, 1.4, 13.45], [3.86, 2.18, 10.63], [11.55, 12.66, 0.65], [11.64, 7.85, 5.08], [3.84, 1.85, 0.98], [3.32, 6.2, 10.34], [10.94, 6.07, 11.28], [8.7, 1.1, 4.86], [8.67, 5.83, 13.86], [13.12, 0.12, 10.09], [1.29, 12.15, 3.36], [1.9, 10.43, 14.47], [10.82, 14.61, 13.56], [10.04, 4.46, 5.71], [13.39, 3.63, 12.92], [12.28, 4.13, 4.01], [1.56, 5.79, 5.04], [10.26, 7.9, 2.6], [7.14, 13.05, 1.53], [2.13, 8.41, 7.53], [4.58, 10.66, 0.65], [2.42, 3.84, 2.92], [14.09, 7.94, 8.08], [14.13, 11.5, 10.4], [14.31, 0.81, 1.46]]}}, "density": {"method": "The volume that VASP's r²SCAN+rVV10 gave after the learned potential's quench.", "known_error": "It was about 4% under the measured density in 32 chalcogenide glasses and films.", "g_per_cm3": 4.3}, "thermal_conductivity": {"method": "Calculated by the harmonic theory of Allen and Feldman, in r²SCAN+rVV10 without spin, by our plane-wave PAW DFT code. That relaxed the cell's atoms again at its volume, to 0.003 eV/Å, and found its force constants by perturbation theory, at 300 eV and Γ. They were interpolated to 4×4×4 wavevectors, with the long-ranged forces of the Born charges. A mode's diffusivity sums its couplings to the others by the heat flux, and we gave that sum's delta function a Gaussian's standard deviation of 0.4 meV, which is four spacings of the lower half of the modes. The modes have Bose–Einstein statistics, and the structure is frozen at every temperature. Anharmonicity, the long free paths of sound waves, any electrons' heat and a film's interfaces are left out.", "known_error": "It usually reads low, and it failed its check on changes. For about 35 chalcogenide glasses and films at room temperature, it gave a median of about 0.75 of the measured value, and 0.6 to 1.15 for eight in ten. Most bulk selenides read about 0.7, as did Ge₂Sb₂Te₅, the best-measured film, while one laboratory's films and two Te-rich glasses mostly read high. It followed the changes among bulk Ge–Ga–Se glasses, but among like tellurides it did worse than assuming none. Other temperatures are unchecked, and many such glasses soften or crystallise below 600 K.", "at_300_k_w_per_m_k": 0.149, "along_x_y_and_z_at_300_k_w_per_m_k": [0.115, 0.212, 0.119], "by_temperature_w_per_m_k": {"100 K": 0.13, "150 K": 0.139, "200 K": 0.144, "250 K": 0.147, "300 K": 0.149, "400 K": 0.151, "500 K": 0.152, "600 K": 0.152}}, "dielectric_response": {"method": "Perturbation theory in r²SCAN+rVV10 by our DFT code, on one shifted k-point, with the ions' part from the harmonic modes at Γ. One soft mode can dominate that part in a cell.", "known_error": "These weren't checked against measurements, and defect levels in a quenched cell's gap can inflate them. In 99 chalcogenide cells the electronic constant was a median 6% above that of a method in VASP, and the static one 9%. In this cell, the program warned that the k-points may be too few for this response.", "electronic_dielectric_constant": 11.3, "static_dielectric_constant": 23.4, "mean_born_charges_e": {"S": -1.42, "Si": 2.76, "Te": 0.67}}, "run_times": ["r²SCAN+rVV10 relaxation, perturbation theory with a field and Allen–Feldman sums in our DFT code (100 atoms): 999 s on 16 vCPUs (AMD EPYC)."]}